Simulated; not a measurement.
{"formula": "Na3NdPm2Te6", "space_group": "C2/m", "property": "band gap", "method": {"name": "HSE06, without phonons or spin–orbit coupling, but for the values that name the coupling", "program": "our DFT code", "known_error": "In our tests on six semiconductors with 4f electrons in the core, HSE06's gap was narrower than the measured one, mostly an edge of absorption, by 0.35 eV on average and by up to 0.6."}, "notes": ["HSE06's band edges were sought on its k-mesh, at points where the ground state's bands lie at or near their edges, and where its own levels pointed to a narrower gap. So a place that symmetry doesn't fix is usually taken from those bands, and is only rough.", "Real 4f levels can lie within the gap, and absorb light below it.", "Coordinates of k are in the reciprocal axes of the conventional cell.", "The remaining notes are on the crystal's structure and ground state.", "Nd and Pm are calculated as trivalent, with their 4f electrons held in the core, so those moments and levels are left out. Their PAW files are pslibrary's, regenerated with an added f projector that was set by agreement with VASP.", "The ground state's values with spin–orbit coupling are our DFT code's without it, plus the changes that VASP finds in r²SCAN, since our DFT code can't add it with our PAW files that hold 4f electrons in the core."], "caution": "The crystal's structure or ground state is in some doubt; see the notes after the results.", "values": {"band_gap_eV": 1.71, "gap_type": "indirect", "valence_top_at": "Γ", "conduction_bottom_at": "zone-boundary point k = (0, 1, 0)", "least_direct_gap_eV": 2.28, "least_direct_gap_at": "near k = (0, 0.78, 0)", "band_gap_with_spin_orbit_eV": 1.42, "least_direct_gap_with_spin_orbit_eV": 2.15}, "structure": {"cell": {"a": 7.791, "b": 13.487, "c": 7.877, "beta": 109.25}, "sites": [["Na", "2a", 0, 0, 0], ["Na", "4g", 0, 0.3338, 0], ["Nd", "2d", 0, 0.5, 0.5], ["Pm", "4h", 0, 0.1668, 0.5], ["Te", "4i", 0.2458, 0, 0.7421], ["Te", "8j", 0.2483, 0.3326, 0.7422]], "relaxed_in": "r²SCAN+rVV10", "starting_structure": "a calculated one from the Alexandria database"}, "ground_state": {"method": "r²SCAN+rVV10", "program": "our DFT code", "energy_above_hull_meV_per_atom": 0, "band_gap_eV": 1.37, "band_gap_with_spin_orbit_eV": 1.08, "magnetic_order_without_4f_moments": "none"}, "notes_on_the_results": {"notes": ["The gap with spin–orbit coupling is HSE06's, less the 0.29 eV that the coupling takes from the gap in VASP's r²SCAN on this structure. That is only an estimate, and may be too wide, since VASP's band edges weren't searched for. The least direct gap with it is estimated in the same way. The coupling can't be added in our DFT code, since our PAW files with 4f electrons in the core are only scalar-relativistic.", "The remaining notes are on the crystal's structure and ground state.", "The ground state's band edges weren't searched for again with spin–orbit coupling, so its gap with that may be too wide."]}, "run_times": {"this_property": ["Our DFT code, HSE06 single point with band energies (12 atoms, 36 k-points, bands at 6 k-points): 4.3 min on 16 vCPUs (Intel Xeon)."]}}